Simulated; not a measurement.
{"formula": "Ba4OS3", "space_group": "Pmm2", "property": "band gap under pressure", "method": {"name": "r²SCAN+rVV10, from cells of slightly less and more volume with the shape and atoms relaxed, at 0 K", "program": "dft", "known_error": "In our tests of r²SCAN on nine mostly stiff crystals without moments, the gap's dE/d ln V was on average 1.0 eV from the measured one and its dE/dP 7 meV per GPa, though a soft crystal's error per GPa can be many times that."}, "notes": ["The remaining notes are on the crystal's structure and ground state.", "The gap in r²SCAN+rVV10 is typically 20 to 30% too narrow, by our tests."], "caution": "Some of these results are doubtful; see the notes after them.", "structure": {"cell": {"a": 4.336, "b": 8.769, "c": 6.343}, "sites": [["Ba", "1a", 0, 0, 0], ["Ba", "1b", 0, 0.5, 0.0538], ["Ba", "2h", 0.5, 0.2233, 0.5493], ["O", "1a", 0, 0, 0.603], ["S", "1b", 0, 0.5, 0.5554], ["S", "2h", 0.5, 0.2456, 0.0562]], "relaxed_in": "r²SCAN+rVV10", "starting_structure": "a calculated one from the Open Quantum Materials Database"}, "values": {"gap_slope_with_pressure_meV_per_GPa": -52.0, "gap_slope_with_log_volume_eV": 2.42, "least_direct_gap_slope_with_log_volume_eV": 2.42, "hydrostatic_bulk_modulus_GPa": 46.5}, "ground_state": {"method": "r²SCAN+rVV10", "program": "dft", "energy_above_hull_meV_per_atom": 87, "band_gap_eV": 2.43, "magnetic_order": "none"}, "notes_on_the_results": {"notes": ["With 2% less and more volume (steps of 0.02 in ln V), and the shape and atoms relaxed, the pressure changes by +0.97 and −0.89 GPa, which is a bulk modulus of 46.5 GPa. Each 1% of volume changes a by 0.33%, b by 0.28% and c by 0.39%.", "The r²SCAN+rVV10 gap changes by −50 meV when squeezed and by +47 meV when stretched, so dE/d ln V is 2.42 eV and dE/dP is −52.0 meV per GPa.", "The gap stays direct, so the least direct gap has nearly the same slope.", "Its elastic constants didn't settle whether the structure is mechanically stable, and these results are for it with its symmetry kept.", "The remaining notes are on the crystal's structure and ground state.", "The crystal's relaxation began in space group Pm with 8 atoms in the primitive cell, and ended within 0.03 Å of the higher symmetry of space group Pmm2."]}, "run_times": {"this_property": ["r²SCAN+rVV10 relaxation in a fixed cell, 6 runs (8 atoms, 144 k-points): from 8 s (1 step) to 15 s (5 steps) on 16 vCPUs (AMD EPYC), summing to 67 s.", "r²SCAN+rVV10 single point with band energies, 3 runs (8 atoms, 54 k-points): from 18 s (bands at 54 k-points) to 20 s (bands at 36 k-points) on 4 vCPUs (AMD EPYC), summing to 57 s.", "Together these used 22 vCPU-minutes."]}}